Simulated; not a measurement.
{"formula": "Ba8PdP2", "space_group": "C2/m", "property": "Bader charges", "method": {"name": "r²SCAN, with Bader's analysis of the density", "program": "our DFT code", "known_error": "In our tests on over 100 crystals, our DFT code's and VASP's mean charges of an element differed by 0.01 e in the median, and by about 0.3 e at most, in perchlorates, where our DFT code's match a calculation with all the electrons."}, "notes": ["Sites are numbered by element in the order of the structure's list, and are given only where an element's atoms differ by 0.05 e or more.", "A Bader charge is not an oxidation state: in a salt it's usually smaller, and in an alloy it also counts how the atoms share the space.", "Our own script averages the atoms' charges, and gives any maximum of the density on a bond between two like atoms of a non-metal or metalloid to those atoms.", "The remaining notes are on the crystal's structure and ground state.", "r²SCAN can give a metal moments that are too large, or that the real one lacks, and can choose the wrong order."], "caution": "Some of these results are doubtful; see the notes after them.", "structure": {"cell": {"a": 14.818, "b": 11.055, "c": 6.825, "beta": 90.16}, "sites": [["Ba", "4i", 0.1814, 0, 0.2529], ["Ba", "4i", 0.3946, 0, 0.7422], ["Ba", "8j", 0.1027, 0.2188, 0.7659], ["Pd", "2a", 0, 0, 0], ["P", "4i", 0.394, 0, 0.2359]], "relaxed_in": "r²SCAN", "starting_structure": "a calculated one from the Alexandria database"}, "values": {"mean_charges_e": null}, "ground_state": {"method": "r²SCAN", "program": "our DFT code", "energy_above_hull_meV_per_atom": 87, "magnetic_order": "ferromagnetic", "kind_of_order_is_decided_in_this_method": false}, "notes_on_the_results": {"notes": ["A run for this analysis departs from the ground state's: a moment differs by 2.21 μB. So one of the two isn't converged, or they are in different states. For that reason its figures, which follow, don't count as the crystal's values.", "Bader charges, in e, as each element's mean: Ba +0.73, Pd −1.93 and P −1.96.", "Where an element's atoms differ, their charges by site are: Ba1 +0.62, Ba2 +1.06 and Ba3 +0.62.", "The atoms' regions have mean volumes, in Å³, of: Ba 51.6, Pd 54.1 and P 46.2.", "The remaining notes are on the crystal's structure and ground state.", "The magnetic order is undecided, since a rougher run with opposed spins, which are slight within the atomic spheres, ended near or below parallel spins and wasn't followed up."]}, "run_times": {"this_property": ["Our DFT code, r²SCAN single point with Bader charges (11 atoms, 192 k-points, spin-polarised): 13 min on 16 vCPUs (AMD EPYC)."]}}